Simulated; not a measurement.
{"formula": "NaLaSeS", "space_group": "R3m", "property": "effective masses", "method": {"name": "r²SCAN+rVV10 without spin–orbit coupling or phonons, as the bare bands' conductivity masses, averaged over each edge's carriers at 300 K", "program": "The DFT code and BoltzTraP2 26.3.1", "known_error": "In our tests against HSE06 with spin–orbit coupling, r²SCAN's mean masses were 8% off for the electrons of 12 semiconductors and 13% off for the holes of nine, which were mostly too light."}, "notes": ["A carrier's mass is the harmonic mean over directions.", "The distance to the next band is the least at one k-point, among the states within 0.1 eV of the edge.", "Coordinates of k are in the reciprocal axes of the conventional cell.", "The remaining notes are on the crystal's structure and ground state.", "The gap in r²SCAN+rVV10 is typically 20 to 30% too narrow, by our tests."], "structure": {"cell": {"a": 4.279, "c": 20.08}, "sites": [["Na", "3a", 0, 0, 0], ["La", "3a", 0, 0, 0.4949], ["Se", "3a", 0, 0, 0.2469], ["S", "3a", 0, 0, 0.7532]], "relaxed_in": "r²SCAN+rVV10", "starting_structure": "a calculated one from the Alexandria database"}, "values": {"electron_mass_mₑ": 0.65, "electron_masses_by_direction_mₑ": {"in the ab plane": 0.65, "along c": 0.63}, "electron_density_of_states_mass_mₑ": 1.5, "effective_density_of_conduction_states_at_300_K_per_cm3": 4.8e+19, "conduction_bottom_at": "zone-boundary point k = (0, 0.5, 1)", "distance_to_the_next_conduction_band_eV": 1.11, "hole_mass_mₑ": 1.7, "hole_masses_by_direction_mₑ": {"in the ab plane": 2.2, "along c": 1.2}, "hole_density_of_states_mass_mₑ": 4.9, "effective_density_of_valence_states_at_300_K_per_cm3": 2.7e+20, "valence_top_at": "near k = (0.07, 0.07, 0)", "distance_to_the_next_valence_band_eV": 0.0}, "ground_state": {"method": "r²SCAN+rVV10", "program": "dft", "energy_above_hull_meV_per_atom": 4, "magnetic_order": "none"}, "run_times": {"this_property": ["r²SCAN+rVV10 single point with band energies, 7 runs (4 atoms, 108 k-points): from 6 s (bands at 1 k-point) to 19 s (bands at 320 k-points) on 4 vCPUs (Intel Xeon), summing to 83 s.", "BoltzTraP2, band interpolation and Boltzmann transport (4 atoms, 4 bands, 595 irreducible k-points): 31 s on 4 vCPUs (AMD EPYC).", "Together these used 7.6 vCPU-minutes."]}}